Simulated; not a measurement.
{"formula": "Hf3TiZn2", "space_group": "P4/mmm", "property": "magnetic ground state among collinear orders", "method": {"name": "r²SCAN", "program": "dft", "known_error": "On metals with no moment on V to Ni or in an f shell in our tests, it told rightly whether a magnet has a net moment or is an antiferromagnet in 4 of 7, gave moments to 7 of 18 that have no magnetic order, and made weak magnets' moments several times too large. Its competing phases and elements may have used any of our builds. Put on one zero, their energies agreed within 0.13 meV per atom in nine of ten, but about one magnetic run in fifty ended in another state."}, "notes": ["The moments are spins alone, and a site's is that within a sphere whose radius is about 0.4 of its atom's shortest bond.", "The values with spin–orbit coupling rest on a further run, with no atom moved and the spins started along c. All the others leave it out.", "r²SCAN can give a metal moments that are too large, or that the real one lacks, and can choose the wrong order."], "caution": "Some of these results are doubtful; see the notes after them.", "values": {"magnetic_order": "antiferromagnetic", "kind_of_order_is_decided_in_this_method": true, "net_moment_μB_per_formula_unit": 0.0, "site_moments_μB": {"Ti": [1.21, -1.21]}, "with_spin_orbit": {"sizes_of_spin_moments_μB": {"Ti": 1.19}}, "without_it_on_the_same_k_points": {"sizes_of_spin_moments_μB": {"Ti": 1.21}}, "list_of_orders": [{"order": "the ground state's order (spins opposed in all of the Ti–Ti pairs at 3.29 Å and none at 10.32 Å)", "energy_meV_per_magnetic_atom": -89}, {"order": "spins opposed in all of the Ti–Ti pairs at 3.29 Å and all at 10.32 Å", "energy_meV_per_magnetic_atom": -85}, {"order": "spins opposed in half of the Ti–Ti pairs at 3.29 Å and all at 10.32 Å (0.7 μB on Ti)", "energy_meV_per_magnetic_atom": -25}, {"order": "no moments", "energy_meV_per_magnetic_atom": 0}]}, "structure": {"cell": {"a": 3.286, "c": 10.323}, "sites": [["Hf", "1a", 0, 0, 0], ["Hf", "2g", 0, 0, 0.3258], ["Ti", "1d", 0.5, 0.5, 0.5], ["Zn", "2h", 0.5, 0.5, 0.1626]], "relaxed_in": "r²SCAN", "starting_structure": "a calculated one from the Alexandria database"}, "ground_state": {"method": "r²SCAN", "program": "dft", "energy_above_hull_meV_per_atom": 47}, "notes_on_the_results": {"notes": ["By their coarse meshes of k-points, the list's energies can be several meV off.", "Spins are opposed in all of the Ti–Ti pairs at 3.29 Å and in none at 4.65 Å. The spins form alternating (110) layers, 2.3 Å apart.", "This is the lowest state found from 19 collinear starts. The list's distances and energies, per Ti, are from rougher runs with fewer k-points, on one structure close to the final one. With the two compared states relaxed and with the full k-points, this state lies 57 meV per Ti below the state without moments."]}}